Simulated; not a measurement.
{"formula": "CrN", "space_group": "I4_1md", "property": "phonon-limited electrical resistivity", "method": {"name": "An attempt at harmonic phonons and their coupling to each spin's electrons by linear response in PBEsol, without spin–orbit coupling", "program": "dft", "known_error": "It leaves out magnons and disorder of the spins, and in our tests it gave 0.24 to 0.79 times the measured resistivities of seven magnets that are ordered at 300 K, and Fe's current a polarisation of 21%, against 77% measured in a film (arXiv:2412.20531)."}, "notes": ["It's in PBEsol since we don't run r²SCAN's linear response on magnets.", "The remaining notes are on the crystal's structure and ground state.", "r²SCAN can give a metal moments that are too large, or that the real one lacks, and can choose the wrong order."], "caution": "The crystal's structure or ground state is in some doubt; see the notes after the results.", "values": {"resistivity_300K_microohm_cm": null}, "structure": {"cell": {"a": 2.665, "c": 9.294}, "sites": [["Cr", "4a", 0, 0, 0], ["N", "4a", 0, 0, 0.4164]], "relaxed_in": "r²SCAN", "starting_structure": "a calculated one from the Alexandria database"}, "ground_state": {"method": "r²SCAN", "program": "dft", "energy_above_hull_meV_per_atom": 360, "magnetic_order": "antiferromagnetic"}, "notes_on_the_results": {"notes": ["No value is given. PBEsol loses its moments, so the response would be of another state than the ground state's. Either state may be the real one.", "The remaining notes are on the crystal's structure and ground state.", "The crystal lies 360 meV per atom above another structure of this formula, a measured one (COD 9016422) in space group Fm-3m.", "In its magnetic order, a distortion strains the crystal by up to 1.1% and shifts atoms by up to 0.04 Å, which is averaged out in the structure that is given."]}, "run_times": {"this_property": ["PBEsol single point, 2 runs (8 atoms): 5 s (144 k-points, spin-polarised) and 19 s (1,536 k-points) on 4 vCPUs.", "PBEsol single point (8 atoms, 1,536 k-points, spin-polarised): 6 s on 16 vCPUs (AMD EPYC).", "PBEsol relaxation (8 atoms, 560 k-points, 6 steps): 5 s on 16 vCPUs (AMD EPYC).", "Together these used 4.5 vCPU-minutes."]}}